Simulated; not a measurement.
{"formula": "Mn2CoGe", "space_group": "P4/mmm", "property": "electric field gradients and quadrupole couplings", "method": {"name": "r²SCAN", "program": "dft", "known_error": "In our tests on 74 crystals, none a known magnet or with a U, 83 quadrupole couplings lay typically 10% from the measured ones, but small ones can be far off, and in four salts with nearly degenerate d orbitals Fe's Mössbauer splittings were mostly 1.6 to 3 times too large."}, "notes": ["The gradients are for atoms at rest. Vzz is the tensor's principal value of largest size. A coupling is the size of eQVzz/h, for the isotope's tabulated quadrupole moment Q (Stone, IAEA, INDC(NDS)-0833, 2021).", "The gradients are those of the magnetic state, whose order, uneven filling of the orbitals or slight distortion can give a site a gradient or an asymmetry that the structure's symmetry forbids. Where it makes a site's atoms differ, the largest is given. An NQR line leaves out the hyperfine field of that order, which would split it.", "The remaining notes are on the crystal's structure and ground state.", "r²SCAN puts the magnetic metals Cr, Fe and Co too low in energy beside many of their compounds, so one that has been made can seem unstable, most of all where that element is among its competing phases.", "r²SCAN can give a metal moments that are too large, or that the real one lacks, and can choose the wrong order.", "r²SCAN's large moments on Mn made several metals' volumes over 5% too large in our tests."], "caution": "Some of these results are doubtful; see the notes after them.", "values": {"sites": {"Mn": {"Vzz_1e21_V_per_m2": -6.04, "asymmetry": 0.0, "isotope": "55Mn", "quadrupole_coupling_size_MHz": 48.2, "highest_NQR_line_MHz": 14.5}, "Co": {"Vzz_1e21_V_per_m2": -2.23, "asymmetry": 0.0, "Vzz_axis": "along c", "isotope": "59Co", "quadrupole_coupling_size_MHz": 22.6, "highest_NQR_line_MHz": 4.84}, "Ge": {"Vzz_1e21_V_per_m2": 0.31, "asymmetry": 0.0, "isotope": "73Ge", "quadrupole_coupling_size_MHz": 1.47, "highest_NQR_line_MHz": 0.245}}}, "structure": {"cell": {"a": 4.032, "c": 3.28}, "sites": [["Mn", "2e", 0, 0.5, 0.5], ["Co", "1a", 0, 0, 0], ["Ge", "1c", 0.5, 0.5, 0]], "relaxed_in": "r²SCAN", "starting_structure": "a calculated one from the Alexandria database"}, "ground_state": {"method": "r²SCAN", "program": "dft", "energy_above_hull_meV_per_atom": 43, "magnetic_order": "ferromagnetic"}, "notes_on_the_results": {"notes": ["By Löwdin's projections, Co's d orbitals hold 7.78 electrons, and dxy + dx²−y² − (dxz + dyz)/2 − dz² is 0.00, with z along the axis of Vzz. These counts move charge from anions to cations, so they compare only between sites with like neighbours, and to about 0.03 electron. A positive imbalance makes Vzz more positive, but uneven p orbitals, which aren't counted, often outweigh it.", "At Mn and Ge, a coarser mesh of k-points may change the gradient by up to a quarter, or by 0.04 × 10²¹ V/m² where it is small.", "The remaining notes are on the crystal's structure and ground state.", "The crystal's relaxation moved far from the starting structure."]}, "run_times": {"this_property": ["r²SCAN single point with electric field gradients, 2 runs (4 atoms, spin-polarised): 26 s (7,200 k-points) and 70 s (18,400 k-points) on 16 vCPUs (AMD EPYC).", "r²SCAN single point (4 atoms, 3,920 k-points, spin-polarised): 82 s on 4 vCPUs (AMD EPYC).", "Together these used 31 vCPU-minutes."]}}